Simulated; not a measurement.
{"material": "amorphous Zr₈₇Y₁₃ oxide", "family": "amorphous high-κ oxides", "design": {"base": "Zr", "second": "Y", "second_percent": 13, "third": null, "third_percent": 0, "fourth": null, "fourth_percent": 0, "nitrogen": 0}, "nominal_atomic_percent": {"O": 65.93, "Y": 4.43, "Zr": 29.64}, "method": "One cell of this glass, which learned potentials quenched from the melt and DFT then relaxed. One cell's values scatter about the glass's. Springs kept the hot anions from pairing. So fast a quench leaves more disorder than a real glass has, and the composition may really crystallise or unmix. VASP then calculated the cells in r²SCAN+rVV10 at one k-point, without spin. A cell counts as relaxed if no force is over 0.15 eV/Å. A learned potential proposes how the ions follow a strain or a field, and directions in which it slides are pinned. That can leave one cell's modulus a fifth too high. The moduli are Voigt's averages, an upper bound. Neighbours are counted within 1.32 times the cation's usual distance to its three nearest anions, and their means are over the cations. The mean bond length averages each kind of bond's median. The formation energy is from the elements' crystals and molecules, whose runs had their own cutoff and k-meshes, with no correction. The electrons' responses are plain r²SCAN's. The spectrum is of independent electrons on a finer mesh, with the empty bands raised by HSE06's shift. Tauc's line is fitted where α is 30,000 to 200,000 per cm, and no gap is given where it ends well below the cells' lowest transitions. The index is at 633 nm, from ε∞ in a finite field, with that spectrum's dispersion.", "check_against_measurements": {"summary": "Against measurements on dense films and bulk glasses of oxides and oxynitrides, this method's mean error, and its root-mean-square error in a change, were: density 1% low and 5% (45 cases); Young's modulus 18% low and 21% (29 cases); index 1% high and 3% (34 cases); dielectric constant κ 3% low and 37% (76 cases); Tauc gap 13% low and 23% (31 cases, and 1 with no value). Over amorphous materials of all sorts, they were 1% high and 2% for 50 bond lengths, and 1% high and 13% for 53 coordination numbers. No formation energy or thermal conductivity was compared.", "properties": {"density": {"bar": "met", "least_change_taken_as_resolved": "12%"}, "Young's modulus": {"bar": "missed, with an error in a change of 21% (23% among films), against a bar of 11% and 64% for predicting no change", "least_change_taken_as_resolved": "26%"}, "refractive index": {"bar": "missed, with an error in a change of 4.1% among films, against a bar of 3.5% and 19% for predicting no change", "least_change_taken_as_resolved": "7%"}, "dielectric constant κ": {"bar": "missed, with an error in a change of 37% (45% among films), against a bar of 15% and 90% for predicting no change", "least_change_taken_as_resolved": "57%"}, "Tauc gap": {"bar": "missed, with an error in a change of 23%, against a bar of 9% and 39% for predicting no change", "least_change_taken_as_resolved": "26%"}, "mean bond length": {"bar": "missed, with an error in a change of 2.7% among films, against a bar of 2% and 22% for predicting no change", "least_change_taken_as_resolved": "4%"}, "mean coordination number": {"bar": "missed, with an error in a change of 13% (15% among films), against a bar of 10% and 69% for predicting no change", "least_change_taken_as_resolved": "17%"}}}, "known_limit": "In the comparison with measurements, five of nine films with much La or Zr had a calculated κ of 1.6 to 1.8 times the measured one, though two of LaLuO₃ had a third too little. So a rise in κ that comes from adding either may not be real.", "atoms_in_the_cell": {"O": 66, "Y": 4, "Zr": 30}, "density_g_per_cm3": 5.832, "youngs_modulus_gpa": 144.146, "mean_coordination": 7.0, "mean_bond_length_angstrom": 2.174, "formation_energy_ev_per_atom": -3.721, "bulk_modulus_gpa": 148.177, "shear_modulus_gpa": 53.872, "failures": [], "structure_from_the_learned_potential": {"cubic_cell_side_angstrom": 10.586, "positions_angstrom": {"O": [[9.982, 3.278, 4.979], [3.789, 2.718, 8.445], [0.232, 7.232, 4.167], [7.256, 10.536, 4.736], [8.385, 5.193, 4.13], [8.438, 7.608, 2.51], [6.967, 7.629, 4.408], [3.819, 3.625, 2.78], [0.166, 10.323, 8.319], [1.422, 0.455, 4.2], [8.704, 9.629, 0.427], [7.168, 0.673, 1.926], [5.315, 2.676, 0.841], [2.773, 8.846, 10.432], [10.301, 7.284, 7.15], [0.599, 7.6, 1.661], [8.382, 5.307, 6.677], [4.122, 1.038, 3.186], [5.327, 9.187, 3.047], [5.501, 0.729, 7.669], [10.499, 1.318, 10.232], [9.818, 5.408, 1.926], [0.205, 5.729, 10.081], [2.763, 6.283, 8.585], [2.785, 8.925, 2.63], [7.984, 4.696, 9.302], [5.532, 4.823, 10.098], [2.992, 4.05, 10.319], [8.228, 1.714, 6.624], [4.923, 5.95, 2.858], [7.714, 8.27, 6.839], [9.105, 3.002, 1.041], [3.967, 6.889, 5.405], [6.446, 8.614, 0.881], [7.672, 1.68, 9.938], [5.81, 8.883, 8.988], [5.394, 2.892, 4.83], [0.597, 10.296, 1.499], [5.177, 9.133, 6.297], [8.129, 10.326, 8.439], [6.902, 3.971, 2.242], [1.806, 8.834, 5.154], [0.566, 1.74, 6.808], [10.138, 3.375, 8.744], [9.825, 9.99, 5.991], [1.972, 5.264, 4.608], [2.436, 5.88, 1.419], [4.829, 0.066, 0.144], [2.225, 1.807, 0.969], [0.953, 3.7, 2.569], [0.273, 8.284, 9.812], [10.018, 1.716, 3.016], [4.473, 6.963, 0.312], [6.027, 5.303, 5.134], [5.995, 3.473, 7.277], [8.453, 7.289, 9.381], [7.391, 6.071, 0.867], [2.733, 0.504, 9.124], [3.594, 4.39, 6.562], [9.337, 9.964, 3.29], [3.307, 0.447, 6.384], [0.773, 5.02, 7.115], [5.557, 6.324, 7.987], [2.741, 2.723, 4.99], [7.74, 2.455, 4.058], [2.391, 8.865, 7.593]], "Y": [[8.991, 7.049, 5.304], [0.651, 3.516, 0.201], [3.797, 9.696, 4.476], [1.936, 6.887, 6.409]], "Zr": [[9.372, 0.791, 1.331], [1.009, 5.841, 2.847], [7.304, 3.744, 5.826], [9.419, 8.696, 8.221], [6.979, 6.045, 2.937], [1.193, 10.169, 10.157], [9.2, 0.976, 4.768], [1.096, 3.533, 5.918], [1.31, 10.348, 6.46], [0.805, 9.098, 3.241], [5.864, 2.153, 2.898], [4.06, 4.791, 4.542], [4.07, 9.796, 8.167], [4.385, 2.281, 6.563], [1.943, 6.962, 10.286], [7.27, 3.557, 0.108], [2.263, 1.98, 3.079], [6.876, 10.314, 10.223], [9.376, 7.15, 0.739], [4.157, 4.771, 8.482], [9.542, 1.526, 8.286], [3.761, 1.899, 10.308], [4.364, 8.857, 1.249], [7.344, 9.299, 2.9], [6.965, 10.222, 6.705], [6.345, 6.877, 9.851], [9.234, 3.655, 3.006], [9.613, 5.343, 8.298], [5.812, 7.137, 6.127], [4.273, 4.886, 1.197]]}}, "structure_relaxed_by_dft": {"cubic_cell_side_angstrom": 10.571, "positions_angstrom": {"O": [[9.947, 3.247, 5.024], [3.843, 2.7, 8.444], [0.249, 7.241, 4.166], [7.243, 10.54, 4.712], [8.36, 5.168, 4.079], [8.429, 7.577, 2.549], [6.933, 7.623, 4.404], [3.803, 3.593, 2.754], [0.162, 10.336, 8.331], [1.363, 0.478, 4.279], [8.733, 9.599, 0.443], [7.148, 0.652, 1.875], [5.333, 2.568, 0.77], [2.771, 8.825, 10.447], [10.276, 7.257, 7.117], [0.598, 7.618, 1.66], [8.356, 5.301, 6.629], [4.083, 1.004, 3.157], [5.326, 9.169, 3.042], [5.523, 0.703, 7.676], [10.478, 1.347, 10.238], [9.873, 5.402, 1.907], [0.186, 5.746, 10.054], [2.744, 6.267, 8.549], [2.779, 8.892, 2.655], [7.871, 4.809, 9.28], [5.516, 4.784, 10.085], [2.987, 4.053, 10.293], [8.221, 1.724, 6.583], [4.827, 6.014, 2.871], [7.715, 8.241, 6.821], [9.022, 3.021, 1.09], [3.962, 6.866, 5.43], [6.463, 8.605, 0.884], [7.701, 1.69, 9.895], [5.857, 8.831, 8.957], [5.409, 2.852, 4.807], [0.63, 10.322, 1.533], [5.184, 9.094, 6.301], [8.121, 10.314, 8.424], [6.601, 4.037, 2.191], [1.812, 8.846, 5.183], [0.595, 1.786, 6.885], [10.006, 3.412, 8.793], [9.795, 9.987, 6.026], [1.971, 5.266, 4.613], [2.434, 5.874, 1.383], [4.801, 0.0, 0.06], [2.194, 1.843, 0.962], [0.962, 3.719, 2.613], [0.288, 8.288, 9.787], [10.093, 1.715, 2.995], [4.513, 6.936, 0.291], [6.021, 5.282, 5.079], [6.026, 3.456, 7.233], [8.466, 7.301, 9.357], [7.411, 6.05, 0.888], [2.708, 0.5, 9.103], [3.574, 4.337, 6.554], [9.326, 9.961, 3.291], [3.336, 0.439, 6.384], [0.761, 4.992, 7.141], [5.541, 6.281, 7.976], [2.753, 2.72, 4.956], [7.756, 2.462, 3.938], [2.393, 8.853, 7.622]], "Y": [[8.975, 7.05, 5.256], [0.641, 3.549, 0.2], [3.815, 9.644, 4.499], [1.921, 6.89, 6.401]], "Zr": [[9.353, 0.804, 1.342], [1.056, 5.875, 2.843], [7.33, 3.706, 5.771], [9.43, 8.7, 8.182], [6.91, 6.043, 2.945], [1.188, 10.161, 10.163], [9.207, 0.976, 4.75], [1.119, 3.525, 5.933], [1.336, 10.375, 6.497], [0.816, 9.109, 3.259], [5.835, 2.13, 2.861], [4.042, 4.763, 4.531], [4.093, 9.758, 8.202], [4.411, 2.263, 6.55], [1.931, 6.95, 10.244], [7.232, 3.565, 0.092], [2.222, 1.946, 3.073], [6.875, 10.283, 10.2], [9.369, 7.166, 0.752], [4.135, 4.759, 8.478], [9.481, 1.541, 8.313], [3.735, 1.881, 10.286], [4.372, 8.804, 1.252], [7.336, 9.278, 2.884], [6.967, 10.191, 6.681], [6.395, 6.806, 9.805], [9.337, 3.677, 3.023], [9.552, 5.374, 8.283], [5.816, 7.095, 6.13], [4.3, 4.871, 1.218]]}}, "run_times": ["melt and quench on the learned potential PET-MAD-S 1.6 (with VASP's single points, to correct its pressure), 5 runs (97 to 102 atoms): 5,125 to 13,948 s each on 4 vCPUs (AMD EPYC).", "r²SCAN+rVV10 relaxation in VASP, 6 runs (97 to 102 atoms): 294 to 1,083 s each on 16 vCPUs (AMD EPYC, Intel Xeon).", "r²SCAN response to a field in VASP, 4 runs (97 to 102 atoms): 1,829 to 2,748 s each on 16 vCPUs (AMD EPYC).", "r²SCAN+rVV10 force constants in VASP, 4 runs (97 to 102 atoms): 424 to 775 s each on 16 vCPUs (AMD EPYC, Intel Xeon).", "r²SCAN+rVV10 elastic constants in VASP, 6 runs (97 to 102 atoms): 683 to 948 s each on 16 vCPUs (AMD EPYC, Intel Xeon).", "HSE06 levels in VASP, 4 runs (97 to 102 atoms): 215 to 305 s each on 16 vCPUs (AMD EPYC, Intel Xeon).", "r²SCAN optical spectrum in VASP, 4 runs (97 to 102 atoms): 515 to 1,334 s each on 16 vCPUs (AMD EPYC, Intel Xeon).", "melt and quench on the learned potential PET-MAD-S 1.6 (100 atoms): 7,322 s on 4 vCPUs (AMD EPYC)."]}